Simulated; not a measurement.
{"formula": "K2ZrI2Cl4", "space_group": "I4/mmm", "property": "Bader charges", "method": {"name": "r²SCAN+rVV10, with Bader's analysis of the density", "program": "our DFT code", "known_error": "In our tests on over 100 crystals, our DFT code's and VASP's mean charges of an element differed by 0.01 e in the median, and by about 0.3 e at most, in perchlorates, where our DFT code's match a calculation with all the electrons."}, "notes": ["A Bader charge is not an oxidation state: in a salt it's usually smaller, and in an alloy it also counts how the atoms share the space.", "Our own script averages the atoms' charges, and gives any maximum of the density on a bond between two like atoms of a non-metal or metalloid to those atoms.", "The values leave out spin–orbit coupling.", "The remaining notes are on the crystal's structure and ground state.", "The gap of a halide in r²SCAN+rVV10 is typically 25 to 35% too narrow, by our tests.", "With spin–orbit coupling a gap in r²SCAN+rVV10 is usually too narrow, so it needn't be nearer the real one than the gap without."], "structure": {"cell": {"a": 7.238, "c": 11.102}, "sites": [["K", "4d", 0, 0.5, 0.25], ["Zr", "2a", 0, 0, 0], ["I", "4e", 0, 0, 0.2606], ["Cl", "8h", 0.2394, 0.2394, 0]], "relaxed_in": "r²SCAN+rVV10", "starting_structure": "a calculated one from the Alexandria database"}, "values": {"mean_charges_e": {"K": 0.88, "Zr": 2.33, "I": -0.63, "Cl": -0.71}, "mean_basin_volumes_Å3": {"K": 23.9, "Zr": 12.2, "I": 47.7, "Cl": 33.8}}, "ground_state": {"method": "r²SCAN+rVV10", "program": "our DFT code", "energy_above_hull_meV_per_atom": 34, "magnetic_order": "none"}, "run_times": {"this_property": ["Our DFT code, r²SCAN+rVV10 single point with Bader charges (9 atoms, 5×5×5 k-mesh): 29 s on 4 vCPUs (Intel Xeon)."]}}